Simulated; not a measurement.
{"formula": "BaPd2AuP", "space_group": "P4/nmm", "property": "orbital make-up of the electronic states", "method": {"name": "r²SCAN, with Löwdin's projections of the states", "program": "our DFT code", "known_error": "In our tests on 61 crystals, our DFT code and VASP agreed within 0.05 eV on a centre and 1 point on a share nine times in ten, but another choice of orbitals often changes a share by 10 to 60% of itself, and typically moves a centre by 0.1 eV, or by 0.3 for an early metal's d and 0.7 for a metal's p."}, "notes": ["Our DFT code projects the states on free atoms' orbitals, made orthogonal by Löwdin's method, and our own script averages over energy, so counts and shares are approximate.", "A shell's centre is the mean energy of the middle 80% of its filled states, over all its element's atoms, and its marks are the means around their 10% and 90% points. Its count includes its share of the bonds, so a formally empty shell has one too.", "Energies are from the Fermi level, and states are counted down to −12 eV, or −17 for Ba 5p and P 3p. A shell may have gaps between its marks, so its centre is a mean and needn't be a level. Weight in a distant band can pull a mark far out, and the centre too.", "Densities of states are of both spins, and are converged to about 5%, except beside narrow peaks and in dips. Those at the Fermi level are averaged over about 0.1 eV, so beside a steep edge they take in its tail.", "The rest of the states lies in shells that aren't named, such as most elements' outer s, or in no orbital, as between the atoms. Most metals' empty p shells aren't projected on, so their neighbours' counts and shares take in part of that weight.", "The empty d shell of Ba is projected on for the shares, and not for the counts.", "The d shell of Ba is wide enough to take in part of the neighbours' states, so its weight at the Fermi level can be too high.", "These states are calculated without spin–orbit coupling, which would split Au 5d and Ba 5p."], "structure": {"origin_choice": 2, "cell": {"a": 6.217, "c": 5.346}, "sites": [["Ba", "2a", 0.75, 0.25, 0], ["Pd", "4e", 0, 0, 0.5], ["Au", "2c", 0.25, 0.25, 0.1578], ["P", "2c", 0.25, 0.25, 0.6966]], "relaxed_in": "r²SCAN", "starting_structure": "a calculated one, made by putting other elements into a structure from the Materials Project or the Crystallography Open Database and relaxing it with the learned potential PET-OMat"}, "values": {"filled_shells": {"Ba 5p": {"electrons_per_atom": 6.0, "centre_eV": -13.47, "lower_mark_eV": -13.8, "upper_mark_eV": -12.1}, "Pd 4d": {"electrons_per_atom": 9.4, "centre_eV": -2.75, "lower_mark_eV": -4.8, "upper_mark_eV": -1.5}, "Au 5d": {"electrons_per_atom": 9.7, "centre_eV": -4.99, "lower_mark_eV": -5.9, "upper_mark_eV": -3.2}, "P 3p": {"electrons_per_atom": 4.0, "centre_eV": -3.87, "lower_mark_eV": -6.5, "upper_mark_eV": -0.6}}, "states_at_the_fermi_level_per_eV_per_atom": 0.58, "mean_states_per_eV_per_atom_in_ranges_from_the_fermi_level": {"−1.5 to 0 eV": 0.44, "−0.3 to 0 eV": 0.43, "0 to 0.3 eV": 0.32, "0 to 1.5 eV": 0.36}, "shares_at_the_fermi_level_percent": {"Pd 4d": 46, "P 3p": 20, "Ba 5d": 12, "Au 5d": 3, "the rest": 19}, "states_at_the_fermi_level_per_eV_per_atom_of_its_element": {"Ba 5d": 0.36, "Pd 4d": 0.66, "Au 5d": 0.088, "P 3p": 0.57}}, "ground_state": {"method": "r²SCAN", "program": "our DFT code", "energy_above_hull_meV_per_atom": 25, "magnetic_order": "none"}, "notes_on_the_results": {"notes": ["Within 1.5 eV of the Fermi level the density of states, per eV and atom and averaged over about 0.1 eV, is highest (0.69) at the lower end of that range. Within 1.5 eV of the Fermi level it is lowest (0.14) at +0.35 eV."]}, "run_times": {"this_property": ["Our DFT code, r²SCAN single point with density of states, 2 runs (10 atoms, 252 k-points, 1,452-point k-mesh for the density of states): 18 to 19 s each on 16 vCPUs (AMD EPYC).", "Of these, the runs added for the analysis of the shells (methods run: r²SCAN) used 4.8 vCPU-minutes.", "Of these, the runs added for the analysis of the Fermi level (methods run: r²SCAN) used 5.1 vCPU-minutes.", "A calculation may also rest on runs that weren't added for it."]}}